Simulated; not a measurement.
{"formula": "SrIrF6", "space_group": "R-3", "property": "magnetocrystalline anisotropy and orbital moments", "method": {"name": "r²SCAN with spin–orbit coupling", "program": "dft", "known_error": "Our tests hardly cover such a crystal, and so don't give its error."}, "notes": ["These values belong to the calculated collinear order, which may well not be the real one, and another order would have others.", "With 4d and 5d ions we have set three insulators against measurements, whose sizes are uncertain by a factor of two or three. For SrRu₂O₆ and NaOsO₃ r²SCAN gave the measured easy axis, but a smaller size, by up to about five times, or fifteen with canting left out. For (NH₄)₂ReF₆, with rubidium standing in for its ammonium, it gave about twice the size that a powder's susceptibility suggests, and the other sign.", "The finest k-mesh has 432 points, with a smearing of 0.05 eV.", "The anisotropy is for 0 K, and includes the dipolar energy.", "The remaining notes are on the crystal's structure and ground state.", "With spin–orbit coupling a gap in r²SCAN is usually too narrow, so it needn't be nearer the real one than the gap without.", "The magnetic orders were compared without spin–orbit coupling, which is strong on Ir, and can change which is lowest.", "r²SCAN can choose the wrong magnetic order, or give one to a crystal that really has none."], "caution": "Some of these results are doubtful; see the notes after them.", "values": {"anisotropy_constant_MJ_per_m3": -7.77, "anisotropy_energy_meV_per_magnetic_atom": -6.2, "easy_plane_at_right_angles_to": "c", "direction_is_clear_of_the_known_error": null, "spin_magnetisation_T": 0.09}, "structure": {"cell": {"a": 5.367, "c": 15.368}, "sites": [["Sr", "3a", 0, 0, 0], ["Ir", "3b", 0, 0, 0.5], ["F", "18f", -0.0328, 0.3531, 0.9084]], "relaxed_in": "r²SCAN", "starting_structure": "a calculated one from the Open Quantum Materials Database"}, "ground_state": {"method": "r²SCAN", "program": "dft", "energy_above_hull_meV_per_atom": 34, "magnetic_order": "ferromagnetic", "kind_of_order_is_decided_in_this_method": false}, "notes_on_the_results": {"notes": ["These values may be far off, even in sign, since it is an insulator whose Ir has 3 of one spin's d orbitals, and 2 of the other's, over 80% full.", "The anisotropy is from self-consistent runs with spin–orbit coupling, since second variation fails for it. In r²SCAN, without the coupling, the spin moments within atomic spheres are Ir 0.52, F 0.04 μB. Without spin–orbit coupling, and on a rough k-mesh, the gap is about 0.5 eV. With the coupling, the narrowest in the self-consistent runs is 0.37 eV.", "The spins come out lying in the plane at right angles to c. Along c they cost 6.20 meV per magnetic atom more, so K = −7.77 MJ/m³.", "No orbital moments are given, since they come from second variation, which fails for this crystal.", "The anisotropy field 2|K|/M would be 214.1 T, but no field, magnetic hardness or energy product is given as a value where μ₀M is under 0.2 T.", "The remaining notes are on the crystal's structure and ground state.", "The crystal lies 34 meV per atom above another structure of this formula, one built by analogy with a form of BaIrF₆, in space group P-1.", "The magnetic order is undecided, since the lowest states are too close to rank with confidence.", "The gap depends on the order: in r²SCAN and on the same k-points, another state, with opposed spins and no net moment, has a gap that is 0.09 eV wider.", "Without a U, the gap in r²SCAN of a compound with moments on an open d shell can be several times too narrow.", "Spin–orbit coupling takes the ground state's largest spin moment from 0.52 to 0.34 μB."]}, "run_times": {"this_property": ["r²SCAN single point with force-theorem magnetic anisotropy, stopped by an error (8 atoms, 5×5×5 k-mesh, spin-polarised): 11 s on 16 vCPUs (Intel Xeon).", "r²SCAN single point (8 atoms, 5×5×5 k-mesh, spin-polarised): 20 s on 4 vCPUs (AMD EPYC).", "pymatgen, Ewald sums of magnetic dipoles: 1 s on 4 vCPUs (AMD EPYC).", "r²SCAN+SOC single point, 2 runs (8 atoms, 5×5×5 k-mesh): 64 s to 2.5 min each on 4 vCPUs (AMD EPYC).", "r²SCAN+SOC single point, 2 runs (8 atoms, 432 k-points): 59 s to 2.2 min each on 16 vCPUs (AMD EPYC).", "Together these used 69 vCPU-minutes."]}}